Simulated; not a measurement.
{"formula": "MoP4O12", "space_group": "C2/c", "property": "effective masses", "method": {"name": "r²SCAN+U without spin–orbit coupling or phonons, as the bare bands' conductivity masses, averaged over each edge's carriers at 300 K", "program": "The DFT code and BoltzTraP2 26.3.1"}, "notes": ["A carrier's mass is the harmonic mean over directions.", "The distance to the next band is the least at one k-point, among the states within 0.1 eV of the edge.", "The moments are held in their order, which a real crystal may have lost at 300 K. Another order, even of nearly the same energy, can halve or double a heavy mass.", "Values are capped at 50 mₑ. A heavier mass is only rough, and the interpolation's noise can make it far too light.", "These masses can depend strongly on the U, and with the same U two codes differed by a quarter in one of our tests. Real carriers in such a crystal may hop as small polarons, which are left out.", "Coordinates of k are in the reciprocal axes of the conventional cell.", "The remaining notes are on the crystal's structure and ground state.", "The gap in r²SCAN+U may be too narrow, but a U on Mo or W can also open a gap in a crystal that is really a metal.", "r²SCAN+U can choose the wrong magnetic order, or give one to a crystal that really has none."], "caution": "Some of these results are doubtful; see the notes after them.", "structure": {"cell": {"a": 11.911, "b": 8.335, "c": 9.956, "beta": 117.98}, "sites": [["Mo", "4c", 0.25, 0.25, 0], ["P", "8f", -0.0128, 0.2381, 0.0252], ["P", "8f", 0.1805, 0.0024, 0.6993], ["O", "8f", 0.0369, 0.3804, 0.4099], ["O", "8f", 0.0533, 0.0947, 0.1499], ["O", "8f", 0.0658, 0.2451, 0.9391], ["O", "8f", 0.1435, 0.1503, 0.5875], ["O", "8f", 0.2229, 0.0611, 0.8586], ["O", "8f", 0.2248, 0.4025, 0.8224]], "relaxed_in": "r²SCAN+U (U = 2.7 eV on Mo)", "starting_structure": "a calculated one from the Materials Project"}, "values": {"electron_mass_mₑ": "over 50", "electron_masses_by_direction_mₑ": {"at 11° from c": "over 50", "along b": "over 50", "at 11° from the normal to the bc plane": "over 50"}, "electron_density_of_states_mass_mₑ": 19, "effective_density_of_conduction_states_at_300_K_per_cm3": 2.2e+21, "conduction_bottom_at": "zone-boundary point k = (0.5, 0.5, −0.5)", "distance_to_the_next_conduction_band_of_its_spin_eV": 1.15, "hole_mass_mₑ": "over 50", "hole_masses_by_direction_mₑ": {"at 14° from the normal to the ab plane": "over 50", "at 14° from a": "over 50", "along b": "over 50"}, "hole_density_of_states_mass_mₑ": 20, "effective_density_of_valence_states_at_300_K_per_cm3": 2.3e+21, "valence_top_at": "Γ", "distance_to_the_next_valence_band_of_its_spin_eV": 0.13}, "ground_state": {"method": "r²SCAN+U", "program": "dft", "energy_above_hull_meV_per_atom": 33, "magnetic_order": "antiferromagnetic"}, "notes_on_the_results": {"notes": ["Electrons, whose edge lies at the zone-boundary point k = (0.5, 0.5, −0.5): 60 mₑ at 11° from c, 85 along b and 180 at 11° from the normal to the bc plane, with a harmonic mean of 89. Their density-of-states mass, with all bands and valleys, is 19.5 mₑ. At the edge's own wavevector, the next band of its spin lies 1.20 eV higher. Among the states within 0.1 eV of the edge, that vertical distance falls to about 1.15 eV.", "Holes, whose edge lies at Γ: 64 mₑ at 14° from the normal to the ab plane, 92 at 14° from a and 98 along b, with a harmonic mean of 82. Their density-of-states mass, with all bands and valleys, is 20.2 mₑ. At the edge's own wavevector, the next band of its spin lies 0.28 eV lower. Among the states within 0.1 eV of the edge, that vertical distance falls to about 0.13 eV.", "The remaining notes are on the crystal's structure and ground state.", "Another structure of this formula, one from the Materials Project in space group C2/c too but with its atoms arranged differently, lies 23 meV per atom below the crystal."], "on_the_method": {"known_error": "We have no test on magnets or on bands as narrow as its electrons' and holes', whose masses depend strongly on the functional and the U, and whose real carriers often hop as small polarons."}}, "run_times": {"this_property": ["r²SCAN+U single point with band energies, 5 runs (34 atoms, 100 k-points, spin-polarised): from 34 s (bands at 40 k-points) to 84 s (bands at 320 k-points) on 16 vCPUs, summing to 4.8 min.", "BoltzTraP2, band interpolation and Boltzmann transport (34 atoms, 10 bands, 73 irreducible k-points): 9 s on 4 vCPUs (AMD EPYC).", "Together these used 77 vCPU-minutes."]}}